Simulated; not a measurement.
{"formula": "EuGe(BO3)2", "space_group": "R-3", "property": "Bader charges", "method": {"name": "r²SCAN, with Bader's analysis of the density", "program": "our DFT code", "known_error": "In our tests on over 100 crystals, our DFT code's and VASP's mean charges of an element differed by 0.01 e in the median, and by about 0.3 e at most, in perchlorates, where our DFT code's match a calculation with all the electrons."}, "notes": ["A Bader charge is not an oxidation state: in a salt it's usually smaller, and in an alloy it also counts how the atoms share the space.", "Our own script averages the atoms' charges, and gives any maximum of the density on a bond between two like atoms of a non-metal or metalloid to those atoms.", "The remaining notes are on the crystal's structure and ground state.", "r²SCAN can make the volume of a compound of divalent Eu 5% too small.", "r²SCAN puts europium's filled 4f states too high, so the real gap may be much wider than r²SCAN's.", "r²SCAN can choose the wrong magnetic order, or give one to a crystal that really has none."], "caution": "The crystal's structure or ground state is in some doubt; see the notes after the results.", "structure": {"cell": {"a": 4.782, "c": 16.37}, "sites": [["Eu", "3a", 0, 0, 0], ["Ge", "3b", 0, 0, 0.5], ["B", "6c", 0, 0, 0.2298], ["O", "18f", 0.0199, 0.4158, 0.9012]], "relaxed_in": "r²SCAN", "starting_structure": "a calculated one from the Open Quantum Materials Database"}, "values": {"mean_charges_e": {"Eu": 1.69, "Ge": 2.62, "B": 2.42, "O": -1.52}, "mean_basin_volumes_Å3": {"Eu": 18.1, "Ge": 5.9, "B": 1.6, "O": 13.5}}, "ground_state": {"method": "r²SCAN", "program": "our DFT code", "energy_above_hull_meV_per_atom": 46, "magnetic_order": "antiferromagnetic"}, "notes_on_the_results": {"notes": ["The remaining notes are on the crystal's structure and ground state.", "Going by its formulas, the lowest mixture of competing phases holds more trivalent Eu than the crystal does. r²SCAN binds that ion too weakly, and so puts the crystal too low against that mixture."]}, "run_times": {"this_property": ["Our DFT code, r²SCAN single point with Bader charges (20 atoms, 216 k-points, spin-polarised): 62 s on 16 vCPUs (Intel Xeon)."]}}